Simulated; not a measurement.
{"formula": "Ba2InSnO6", "space_group": "Fm-3m", "property": "relaxed structure and formation energy", "method": {"name": "r²SCAN", "program": "dft", "known_error": "On oxides and halides in our tests, it missed measured formation enthalpies by 0.07 eV per atom and volumes by 1% on average. Its competing phases and elements may have used any of our builds. Put on one zero, their energies agreed within 0.13 meV per atom in nine of ten, but about one magnetic run in fifty ended in another state."}, "notes": ["A learned potential took the relaxation's first steps, and DFT finished it. No distortion of lower symmetry was looked for, except any that an order of spins or orbitals brings, so the crystal may be unstable against one.", "The values with spin–orbit coupling rest on a further run, with no atom moved and the spins started along c. All the others leave it out.", "The hull is built from a list of measured and predicted phases of these elements, in the same method. Most of those were relaxed by a learned potential and then loosely by DFT, which in a few left the potential's cell as it was.", "The states at the Fermi level are averaged over about 0.1 eV.", "Our list of phases has no other structure of this formula, so none was compared.", "r²SCAN can give a metal moments that are too large, or that the real one lacks, and can choose the wrong order."], "caution": "Some of these results are doubtful; see the notes after them.", "values": {"formation_energy_eV_per_atom": -2.243, "energy_above_hull_meV_per_atom": 64, "cohesive_energy_eV_per_atom": 4.92, "band_gap_eV": 0.0, "states_at_fermi_level_per_eV_per_atom": 0.59, "unenhanced_sommerfeld_coefficient_mJ_per_K2_per_mol_of_atoms": 1.4, "density_g_per_cm3": 6.8, "volume_Å3_per_atom": 14.76, "magnetic_order": "ferromagnetic", "kind_of_order_is_decided_in_this_method": true, "net_moment_μB_per_formula_unit": 1.0, "formation_energy_with_spin_orbit_eV_per_atom": -2.24, "band_gap_with_spin_orbit_eV": 0.0, "states_at_fermi_level_with_spin_orbit_per_eV_per_atom": 0.6, "dimensions_of_bonding": 3, "is_polar": false, "nearest_neighbours_Å": {"Sn–O": 2.05, "In–O": 2.14, "Ba–O": 2.97}, "neighbours": {"Ba": "12 O at 2.97 Å [BaO₁₂ cuboctahedron]", "In": "6 O at 2.14 Å [InO₆ octahedron]", "Sn": "6 O at 2.05 Å [SnO₆ octahedron]", "O": "1 Sn at 2.05 Å, 1 In at 2.14 Å (Sn–O–In 180°) and 4 Ba at 2.97 Å"}, "shortest_distances_of_other_pairs_Å": {"Ba–In": 3.63, "Ba–Sn": 3.63}, "lowest_mixture_of_other_formulas": [{"formula": "Ba3Sn2O7", "space_group": "I4/mmm", "share_of_atoms": 0.6, "formation_energy_eV_per_atom": -2.552, "structure_is_from": "the Materials Project"}, {"formula": "In2O3", "space_group": "Ia-3", "share_of_atoms": 0.25, "formation_energy_eV_per_atom": -1.851, "structure_is_from": "the Materials Project"}, {"formula": "BaO2", "space_group": "I4/mmm", "share_of_atoms": 0.15, "formation_energy_eV_per_atom": -2.087, "structure_is_from": "the Materials Project"}], "energy_above_that_mixture_meV_per_atom": 64}, "structure": {"cell": {"a": 8.389}, "sites": [["Ba", "8c", 0.25, 0.25, 0.25], ["In", "4a", 0, 0, 0], ["Sn", "4b", 0.5, 0.5, 0.5], ["O", "24e", 0.2554, 0, 0]], "relaxed_in": "r²SCAN", "before_relaxation": {"source": "a calculated one from the Alexandria database", "space_group": "Fm-3m", "cell": {"a": 8.503}, "sites": [["Ba", "8c", 0.25, 0.25, 0.25], ["In", "4a", 0, 0, 0], ["Sn", "4b", 0.5, 0.5, 0.5], ["O", "24e", 0.2554, 0, 0]]}}, "notes_on_the_results": {"notes": ["Through its 12 O, Ba shares faces with 6 Ba, 4 In and 4 Sn, and corners with 12 Ba. Through its 6 O, In shares faces with 8 Ba, and corners with 6 Sn. Through its 6 O, Sn shares faces with 8 Ba, and corners with 6 In.", "The formation energy is relative to bcc Ba, tetragonal In, grey Sn and O₂ molecules.", "The crystal's carriers and moments are those of holes in its anions' p bands. A functional without exact exchange spreads such holes too far, and so can a hybrid on the same symmetric structure. A real crystal would probably trap them, on single anions or in bonds between two, and not be a magnetic metal."]}, "run_times": {"relaxation_and_ground_state": ["The learned potential PET-MAD, first guess at the structure, which DFT may not use (10 atoms): 12 s on 4 vCPUs (AMD EPYC).", "r²SCAN single point, 12 runs: from 5 s (10 atoms, 5×5×5 k-mesh, light settings) to 15 s (10 atoms, 9×9×9 k-mesh, spin-polarised) on 4 vCPUs (AMD EPYC), summing to 2.2 min.", "r²SCAN single point (20 atoms, 64 k-points, spin-polarised, light settings): 10 s on 16 vCPUs (AMD EPYC).", "r²SCAN relaxation (10 atoms, 7×7×7 k-mesh, spin-polarised, 5 steps): 9 s on 16 vCPUs (AMD EPYC).", "r²SCAN single point with band energies (10 atoms, 9×9×9 k-mesh, bands at 68 k-points, spin-polarised): 8 s on 16 vCPUs (AMD EPYC).", "r²SCAN single point with band energies (10 atoms, 9×9×9 k-mesh, bands at 2 k-points, spin-polarised): 14 s on 4 vCPUs (AMD EPYC).", "r²SCAN single point with density of states (10 atoms, 5×5×5 k-mesh, 10×10×10 k-mesh for the density of states, spin-polarised): 20 s on 4 vCPUs (AMD EPYC).", "r²SCAN+SOC single point with density of states (10 atoms, 5×5×5 k-mesh, 10×10×10 k-mesh for the density of states): 20 s on 16 vCPUs (AMD EPYC).", "Together these used 24 vCPU-minutes."]}}